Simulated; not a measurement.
{"material": "amorphous Sn₅₅Ga₂₈Zn₁₇ oxide", "family": "amorphous oxide semiconductors", "design": {"base": "Sn", "second": "Zn", "second_percent": 17, "third": "Ga", "third_percent": 28, "fourth": null, "fourth_percent": 0}, "nominal_atomic_percent": {"Ga": 10.41, "O": 62.83, "Sn": 20.45, "Zn": 6.32}, "method": "One cell of this glass, which learned potentials quenched from the melt and DFT then relaxed. One cell's values scatter about the glass's. Springs kept the hot anions from pairing. So fast a quench leaves more disorder than a real glass has, and the composition may really crystallise or unmix. VASP then calculated the cells in r²SCAN+rVV10 at one k-point, without spin. A cell counts as relaxed if no force is over 0.15 eV/Å. A learned potential proposes how the ions follow a strain or a field, and directions in which it slides are pinned. That can leave one cell's modulus a fifth too high. The moduli are Voigt's averages, an upper bound. Neighbours are counted within 1.32 times the cation's usual distance to its three nearest anions, and their means are over the cations. The mean bond length averages each kind of bond's median. The formation energy is from the elements' crystals and molecules, whose runs had their own cutoff and k-meshes, with no correction. The electrons' responses are plain r²SCAN's. The spectrum is of independent electrons on a finer mesh, with the empty bands raised by HSE06's shift. Tauc's line is fitted where α is 30,000 to 200,000 per cm, and no gap is given where it ends well below the cells' lowest transitions. The index is at 633 nm, from ε∞ in a finite field, with that spectrum's dispersion.", "check_against_measurements": {"summary": "Against measurements on dense films and bulk glasses of oxides and oxynitrides, this method's mean error, and its root-mean-square error in a change, were: density 1% low and 5% (45 cases); Young's modulus 18% low and 21% (29 cases); index 1% high and 3% (34 cases); dielectric constant κ 3% low and 37% (76 cases); Tauc gap 13% low and 23% (31 cases, and 1 with no value). Over amorphous materials of all sorts, they were 1% high and 2% for 50 bond lengths, and 1% high and 13% for 53 coordination numbers. No formation energy or thermal conductivity was compared.", "properties": {"density": {"bar": "met", "least_change_taken_as_resolved": "12%"}, "Young's modulus": {"bar": "missed, with an error in a change of 21% (23% among films), against a bar of 11% and 64% for predicting no change", "least_change_taken_as_resolved": "26%"}, "refractive index": {"bar": "missed, with an error in a change of 4.1% among films, against a bar of 3.5% and 19% for predicting no change", "least_change_taken_as_resolved": "7%"}, "dielectric constant κ": {"bar": "missed, with an error in a change of 37% (45% among films), against a bar of 15% and 90% for predicting no change", "least_change_taken_as_resolved": "57%"}, "mean bond length": {"bar": "missed, with an error in a change of 2.7% among films, against a bar of 2% and 22% for predicting no change", "least_change_taken_as_resolved": "4%"}, "mean coordination number": {"bar": "missed, with an error in a change of 13% (15% among films), against a bar of 10% and 69% for predicting no change", "least_change_taken_as_resolved": "17%"}}}, "atoms_in_the_cell": {"Ga": 10, "O": 61, "Sn": 20, "Zn": 6}, "density_g_per_cm3": 6.125, "youngs_modulus_gpa": 117.715, "mean_coordination": 5.361, "mean_bond_length_angstrom": 2.014, "formation_energy_ev_per_atom": -1.78, "bulk_modulus_gpa": 112.364, "shear_modulus_gpa": 44.408, "failures": [], "structure_from_the_learned_potential": {"cubic_cell_side_angstrom": 10.651, "positions_angstrom": {"Ga": [[5.034, 0.807, 1.575], [0.094, 10.356, 6.29], [10.479, 1.821, 10.437], [4.994, 2.279, 4.584], [2.859, 8.508, 2.072], [5.3, 7.597, 1.082], [10.491, 4.979, 4.457], [4.924, 4.219, 1.619], [2.251, 10.372, 10.506], [8.456, 4.237, 2.294]], "O": [[7.145, 7.859, 1.203], [3.665, 0.526, 8.322], [2.319, 7.28, 7.063], [0.514, 2.247, 1.466], [8.486, 2.512, 1.604], [4.839, 6.323, 8.054], [1.066, 6.152, 5.276], [9.199, 3.317, 4.095], [0.653, 6.464, 0.362], [2.229, 6.132, 9.063], [2.252, 3.51, 10.003], [3.642, 6.373, 4.42], [2.971, 4.191, 1.772], [0.409, 1.103, 4.595], [8.989, 6.021, 5.181], [2.005, 8.854, 9.435], [5.446, 5.954, 2.088], [10.226, 9.179, 8.087], [7.565, 9.91, 3.64], [1.337, 1.075, 9.718], [5.593, 0.26, 5.873], [1.149, 1.578, 7.202], [6.452, 2.773, 5.588], [1.634, 8.076, 3.358], [4.733, 8.85, 7.495], [4.665, 3.902, 3.68], [4.679, 9.056, 2.264], [2.513, 3.889, 7.038], [3.395, 1.727, 5.465], [1.305, 3.736, 3.922], [4.784, 2.95, 8.186], [3.884, 9.128, 4.878], [9.54, 8.393, 0.132], [3.294, 7.039, 1.072], [6.319, 5.697, 6.011], [5.676, 2.574, 1.133], [4.59, 4.989, 10.521], [7.778, 8.571, 6.499], [5.061, 0.863, 3.37], [6.646, 0.121, 0.858], [9.689, 10.651, 2.165], [10.167, 9.106, 5.01], [10.076, 3.214, 9.288], [7.22, 5.913, 8.672], [1.834, 9.709, 6.151], [0.054, 3.987, 6.255], [4.659, 8.53, 10.171], [7.193, 4.76, 3.545], [9.226, 0.668, 6.941], [7.136, 8.769, 8.947], [8.31, 3.746, 7.315], [7.162, 3.546, 9.661], [6.762, 0.804, 8.771], [8.537, 5.211, 0.512], [3.557, 0.909, 0.543], [9.289, 8.049, 2.796], [9.991, 5.29, 2.644], [6.455, 7.73, 4.274], [1.676, 9.744, 1.454], [10.267, 6.104, 8.373], [8.989, 0.721, 10.084]], "Sn": [[2.486, 5.388, 0.216], [3.51, 7.703, 8.685], [8.094, 9.504, 1.692], [1.545, 2.606, 5.535], [9.986, 1.784, 3.022], [5.652, 9.657, 4.124], [9.536, 6.736, 1.314], [2.718, 2.331, 8.46], [2.315, 7.812, 5.167], [8.79, 4.738, 9.112], [1.259, 5.468, 7.21], [5.569, 5.922, 4.101], [7.317, 1.84, 10.631], [8.457, 10.116, 8.354], [6.486, 7.42, 7.469], [5.578, 4.618, 8.867], [8.504, 8.015, 4.726], [0.264, 7.816, 9.408], [7.784, 4.317, 5.484], [3.695, 10.465, 6.433]], "Zn": [[6.172, 1.786, 7.213], [2.385, 2.431, 1.026], [9.864, 2.476, 7.408], [2.818, 4.83, 3.659], [5.498, 9.957, 9.146], [0.251, 9.407, 3.11]]}}, "structure_relaxed_by_dft": {"cubic_cell_side_angstrom": 10.637, "positions_angstrom": {"Ga": [[5.015, 0.738, 1.574], [0.1, 10.327, 6.329], [10.464, 1.83, 10.425], [4.987, 2.29, 4.572], [2.849, 8.506, 2.068], [5.295, 7.591, 1.067], [10.485, 4.963, 4.451], [4.922, 4.203, 1.618], [2.242, 10.356, 10.484], [8.439, 4.243, 2.277]], "O": [[7.144, 7.839, 1.198], [3.666, 0.509, 8.32], [2.299, 7.274, 7.063], [0.51, 2.255, 1.475], [8.472, 2.512, 1.592], [4.827, 6.307, 8.039], [1.076, 6.136, 5.271], [9.18, 3.309, 4.099], [0.658, 6.453, 0.352], [2.241, 6.091, 9.041], [2.231, 3.493, 10.003], [3.642, 6.378, 4.412], [2.962, 4.185, 1.779], [0.417, 1.094, 4.568], [8.986, 6.013, 5.178], [1.994, 8.832, 9.418], [5.447, 5.952, 2.077], [10.209, 9.182, 8.07], [7.565, 9.914, 3.622], [1.32, 1.066, 9.684], [5.608, 0.244, 5.884], [1.148, 1.542, 7.188], [6.452, 2.774, 5.574], [1.624, 8.061, 3.357], [4.721, 8.824, 7.469], [4.658, 3.909, 3.673], [4.678, 9.087, 2.238], [2.512, 3.867, 7.028], [3.394, 1.712, 5.457], [1.312, 3.72, 3.92], [4.771, 2.936, 8.179], [3.885, 9.117, 4.854], [9.536, 8.395, 0.127], [3.288, 7.034, 1.064], [6.314, 5.701, 6.0], [5.655, 2.543, 1.136], [4.579, 4.978, 10.503], [7.769, 8.56, 6.491], [5.062, 0.866, 3.374], [6.642, 0.101, 0.846], [9.68, 0.002, 2.158], [10.168, 9.088, 5.023], [10.067, 3.226, 9.27], [7.21, 5.922, 8.664], [1.844, 9.689, 6.149], [0.052, 3.97, 6.255], [4.65, 8.523, 10.145], [7.183, 4.759, 3.539], [9.198, 0.677, 6.93], [7.115, 8.769, 8.94], [8.284, 3.749, 7.314], [7.147, 3.556, 9.671], [6.743, 0.822, 8.767], [8.54, 5.222, 0.506], [3.543, 0.907, 0.533], [9.285, 8.036, 2.8], [9.994, 5.278, 2.637], [6.457, 7.729, 4.257], [1.655, 9.745, 1.457], [10.251, 6.105, 8.352], [8.973, 0.726, 10.067]], "Sn": [[2.479, 5.372, 0.22], [3.502, 7.683, 8.673], [8.097, 9.485, 1.679], [1.541, 2.582, 5.526], [9.961, 1.781, 3.017], [5.661, 9.657, 4.128], [9.548, 6.735, 1.319], [2.712, 2.318, 8.462], [2.313, 7.807, 5.164], [8.773, 4.741, 9.102], [1.263, 5.449, 7.204], [5.565, 5.925, 4.09], [7.289, 1.838, 10.625], [8.432, 10.122, 8.354], [6.472, 7.418, 7.461], [5.571, 4.608, 8.852], [8.507, 8.001, 4.725], [0.256, 7.807, 9.382], [7.777, 4.317, 5.479], [3.7, 10.446, 6.422]], "Zn": [[6.174, 1.79, 7.197], [2.386, 2.421, 1.058], [9.842, 2.469, 7.402], [2.813, 4.833, 3.663], [5.463, 9.975, 9.124], [0.263, 9.427, 3.133]]}}, "run_times": ["melt and quench on the learned potential PET-MAD-S 1.6 (with VASP's single points, to correct its pressure), 6 runs (97 to 99 atoms): 2,902 to 4,936 s each on 16 vCPUs (AMD EPYC).", "r²SCAN+rVV10 relaxation in VASP, 6 runs (97 to 99 atoms): 666 to 4,333 s each on 16 vCPUs (AMD EPYC, Intel Xeon).", "r²SCAN response to a field in VASP, 4 runs (97 to 99 atoms): 1,375 to 3,511 s each on 16 vCPUs (AMD EPYC, Intel Xeon).", "r²SCAN+rVV10 force constants in VASP, 4 runs (97 to 99 atoms): 1,899 to 2,273 s each on 16 vCPUs (AMD EPYC, Intel Xeon).", "r²SCAN+rVV10 elastic constants in VASP, 6 runs (97 to 99 atoms): 2,194 to 2,987 s each on 16 vCPUs (AMD EPYC, Intel Xeon).", "HSE06 levels in VASP, 4 runs (97 to 99 atoms): 332 to 395 s each on 16 vCPUs (AMD EPYC).", "r²SCAN optical spectrum in VASP, 4 runs (97 to 99 atoms): 1,286 to 2,469 s each on 16 vCPUs (AMD EPYC, Intel Xeon)."]}